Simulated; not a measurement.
{"formula": "Fe5Ni6Ga", "space_group": "Immm", "property": "electric field gradients and quadrupole couplings", "method": {"name": "r²SCAN", "program": "our DFT code", "known_error": "In our tests on 74 crystals, none a known magnet or with a U, 83 quadrupole couplings lay typically 10% from the measured ones, but small ones can be far off, and in four salts with nearly degenerate d orbitals Fe's Mössbauer splittings were mostly 1.6 to 3 times too large."}, "notes": ["The gradients are for atoms at rest. Vzz is the tensor's principal value of largest size. A coupling is the size of eQVzz/h, for the isotope's tabulated quadrupole moment Q (Stone, IAEA, INDC(NDS)-0833, 2021). A site's number counts its element's sites in the structure's order.", "The gradients are those of the magnetic state, whose order, uneven filling of the orbitals or slight distortion can give a site a gradient or an asymmetry that the structure's symmetry forbids. Where it makes a site's atoms differ, the largest is given. An NQR line leaves out the hyperfine field of that order, which would split it.", "The remaining notes are on the crystal's structure and ground state.", "r²SCAN puts the magnetic metals Cr, Fe and Co too low in energy beside many of their compounds, so one that has been made can seem unstable, most of all where that element is among its competing phases.", "r²SCAN can give a metal moments that are too large, or that the real one lacks, and can choose the wrong order."], "caution": "Some of these results are doubtful; see the notes after them.", "values": {"sites": {"Fe1": {"Vzz_1e21_V_per_m2": 3.92, "asymmetry": 0.18}, "Fe2": {"Vzz_1e21_V_per_m2": 0.85, "asymmetry": 0.46}, "Fe3": {"Vzz_1e21_V_per_m2": 4.68, "asymmetry": 0.04}, "Ni1": {"Vzz_1e21_V_per_m2": 0.82, "asymmetry": 0.5, "isotope": "61Ni", "quadrupole_coupling_size_MHz": 3.22, "highest_NQR_line_MHz": 1.68}, "Ni2": {"Vzz_1e21_V_per_m2": 1.24, "asymmetry": 0.76, "isotope": "61Ni", "quadrupole_coupling_size_MHz": 4.85, "highest_NQR_line_MHz": 2.65}, "Ga": {"Vzz_1e21_V_per_m2": -0.58, "asymmetry": 0.24, "Vzz_axis": "along a", "isotope": "69Ga", "quadrupole_coupling_size_MHz": 2.42, "highest_NQR_line_MHz": 1.22}}}, "structure": {"cell": {"a": 3.604, "b": 6.95, "c": 10.857}, "sites": [["Fe", "2a", 0, 0, 0], ["Fe", "4i", 0, 0, 0.3242], ["Fe", "4j", 0.5, 0, 0.1604], ["Ni", "4h", 0, 0.2423, 0.5], ["Ni", "8l", 0, 0.2534, 0.1679], ["Ga", "2d", 0.5, 0, 0.5]], "relaxed_in": "r²SCAN", "starting_structure": "a calculated one from the Alexandria database"}, "ground_state": {"method": "r²SCAN", "program": "our DFT code", "energy_above_hull_meV_per_atom": 16, "magnetic_order": "ferromagnetic"}, "notes_on_the_results": {"notes": ["By Löwdin's projections, Ga's p orbital along the axis of Vzz holds 0.98 electrons, and the two across it 1.00 each on average. These counts move charge from anions to cations, so they compare only between sites with like neighbours, and to about 0.03 electron. In our tests an imbalance of under 0.2 electron followed the gradient poorly.", "The gradient at Ni1 and Ni2 is less sure than the known error says. In our repeats of gradients over 0.3 × 10²¹ V/m² that passed our other checks, our DFT code's and VASP's sizes differed by over a quarter at 17 of 48 sites of Ni and 12 of 44 of Ir, against 4% of all others.", "At Fe1, Fe2, Fe3, Ni1 and Ni2, a coarser mesh of k-points may change the gradient by up to a quarter, or by 0.04 × 10²¹ V/m² where it is small."]}, "run_times": {"this_property": ["Our DFT code, r²SCAN single point with electric field gradients, 2 runs (12 atoms, spin-polarised): 74 s (675 k-points) and 2.3 min (1,296 k-points) on 16 vCPUs (Intel Xeon).", "Our DFT code, r²SCAN single point (12 atoms, 675 k-points, spin-polarised): 70 s on 16 vCPUs (Intel Xeon).", "Together these used 75 vCPU-minutes."]}}